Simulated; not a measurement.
{"formula": "CaMnIrSi2", "space_group": "I-4m2", "property": "magnetocrystalline anisotropy and orbital moments", "method": {"name": "r²SCAN with spin–orbit coupling, in the projected form, by second variation, summed by tetrahedra", "program": "dft", "known_error": "On 20 ferromagnetic metals in our tests, given their measured structures and orders, it had the measured easy direction for 16 and the anisotropy constant within a factor of two for 10, but another order can reverse its sign. r²SCAN has no unique form for spins that can tilt. On 60 random magnets with small cells, in the DFT code but with smearing, older PAW data and coarser k-meshes, the spin–orbit part in its multicollinear form, which we trust less, differed from the projected form's by a median of 21%, and had the other sign for 6. In the projected form, second variation came within 10% of self-consistent runs for 56 of the 58 of those that had both."}, "notes": ["The anisotropy field is 2K/M, the magnetic hardness is √(K/μ₀M²), and the bound on the energy product is for a coercivity as large as that field.", "With so heavy an element, second variation can be a third off a self-consistent result.", "The anisotropy is for 0 K, and includes the dipolar energy. We haven't tested the orbital moments against measurements.", "The remaining notes are on the crystal's structure and ground state.", "r²SCAN can give a metal moments that are too large, or that the real one lacks, and can choose the wrong order."], "values": {"anisotropy_constant_MJ_per_m3": 3.35, "anisotropy_energy_meV_per_magnetic_atom": 1.7, "easy_axis": "c", "direction_is_clear_of_the_k_point_error": true, "anisotropy_field_T": 22, "magnetic_hardness_parameter": 5.41, "bound_on_the_energy_product_kJ_per_m3": 29, "spin_magnetisation_T": 0.38, "orbital_moments_μB": {"spins along c": {"Mn": 0.064, "Ir": 0.05}, "spins along a": {"Mn": 0.063, "Ir": 0.005}}}, "structure": {"cell": {"a": 3.988, "c": 10.387}, "sites": [["Ca", "2a", 0, 0, 0], ["Mn", "2c", 0, 0.5, 0.25], ["Ir", "2d", 0, 0.5, 0.75], ["Si", "4e", 0, 0, 0.3803]], "relaxed_in": "r²SCAN", "starting_structure": "a calculated one from the Alexandria database"}, "ground_state": {"method": "r²SCAN", "program": "dft", "energy_above_hull_meV_per_atom": 0, "magnetic_order": "ferromagnetic"}, "notes_on_the_results": {"notes": ["Spin–orbit coupling is added to the collinear state by second variation. In r²SCAN the spin moments within atomic spheres are Ca −0.04, Mn 2.93, Ir −0.03, Si −0.08 μB.", "The easy axis is c. Spins at right angles to it, along a, cost 1.73 meV per magnetic atom more, so K = 3.35 MJ/m³, to within about 0.15 from the k-points and how they are summed.", "In meV per magnetic atom, the energy along a less that along c is made of +1.73 from spin–orbit coupling in second variation with smearing, +0.01 from removing the smearing and −0.02 from the dipolar fields between the atoms (without a sample's shape). Half the change in each element's spin–orbit energy is Ca +0.03, Mn +0.78, Ir +0.86, Si −0.02. That splits what two elements cause together equally between them, and would add up to the first part if second order were exact.", "Orbital moments are means over a site's atoms, projected on orthogonalised (Löwdin) atomic orbitals, in second variation, and positive where parallel to the atom's spin.", "The dipolar part is summed over the spin density of the run without spin–orbit coupling. It leaves out each atom's field on itself, taking an atom to be all the points that lie nearest to it. With touching spheres as the atoms, it would be −0.01 meV per magnetic atom, in place of −0.02.", "In its projected form, r²SCAN sees the spin density only along the direction that is being tested, so a tilt of the spins away from that direction has no exchange field.", "The finest k-mesh has 13,824 points. The directions' energies are summed on it by tetrahedra, which have no smearing but converge more slowly with the k-mesh. The density, the spin and orbital moments and the elements' shares have a Gaussian smearing of 0.1 eV. The PAW data and the cutoff, of 627 eV, are the defaults of the DFT code."]}, "run_times": {"this_property": ["r²SCAN single point (5 atoms, 512 k-points, spin-polarised): 20 s on 4 vCPUs (Intel Xeon).", "NumPy and SciPy, dipolar sum over the spin density: 3 s on 4 vCPUs (Intel Xeon).", "r²SCAN single point with force-theorem magnetic anisotropy, continued from the converged state, 3 runs (5 atoms, 512 k-points, spin-polarised): from 46 s to 5.3 min (13,824-point k-mesh for the non-self-consistent bands) on 4 vCPUs (Intel Xeon), summing to 8.8 min.", "Together these used 37 vCPU-minutes."]}}